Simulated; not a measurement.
{"formula": "TiV2W5", "space_group": "I4/mmm", "property": "Bader charges", "method": {"name": "r²SCAN, with Bader's analysis of the density", "program": "our DFT code", "known_error": "In our tests on over 100 crystals, our DFT code's and VASP's mean charges of an element differed by 0.01 e in the median, and by about 0.3 e at most, in perchlorates, where our DFT code's match a calculation with all the electrons."}, "notes": ["Sites are numbered by element in the order of the structure's list, and are given only where an element's atoms differ by 0.05 e or more.", "A Bader charge is not an oxidation state: in a salt it's usually smaller, and in an alloy it also counts how the atoms share the space.", "Our own script averages the atoms' charges, and gives any maximum of the density on a bond between two like atoms of a non-metal or metalloid to those atoms.", "Electrons between the atoms, as in an electride, count as an atom's unless the density has a maximum there.", "The values leave out spin–orbit coupling."], "values": {"mean_charges_e": {"Ti": 1.19, "V": 0.77, "W": -0.55}, "charges_of_unlike_sites_e": {"W1": -0.31, "W2": -0.6}, "mean_basin_volumes_Å3": {"Ti": 9.3, "V": 10.4, "W": 18.2}}, "structure": {"cell": {"a": 6.228, "c": 6.243}, "sites": [["Ti", "2a", 0, 0, 0], ["V", "4c", 0, 0.5, 0], ["W", "2b", 0, 0, 0.5], ["W", "8f", 0.25, 0.25, 0.25]], "relaxed_in": "r²SCAN", "starting_structure": "a calculated one from the Alexandria database"}, "ground_state": {"method": "r²SCAN", "program": "our DFT code", "energy_above_hull_meV_per_atom": 55, "magnetic_order": "none"}, "run_times": {"this_property": ["Our DFT code, r²SCAN single point with Bader charges (8 atoms, 9×9×9 k-mesh): 35 s on 4 vCPUs (AMD EPYC)."]}}